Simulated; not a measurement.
{"material": "amorphous Y₀.₈Ga₀.₂O₁.₅ on 4H-SiC", "family": "amorphous insulators on GaN and silicon carbide", "design": {"channel": "4H-SiC", "host": "Y", "guest": "Ga", "share": 0.2, "nitrogen": 0}, "what": "band alignment of amorphous Y₀.₈Ga₀.₂O₁.₅ on 4H-SiC(0001)", "method": "The line-up is the mean of 10 stacks in r²SCAN, and the insulator's edges are the median of 6 vibrating cells in dielectric-dependent PBE0. All were quenched with the learned potential PET-MAD. The channel's edges are HSE06's, with spin–orbit coupling. The code is our DFT code, but for the channel's lattice and spin–orbit shift and the permittivity, which are VASP's. The interfaces are abrupt, with no interlayer. A stack has a gap if r²SCAN gives it over 0.3 eV at its one k-point. The others are averaged in, and the barriers are unsound if they are the majority. The optical permittivity is from r²SCAN in VASP.", "check_against_measurements": {"summary": "Barriers for holes were compared with 18 photoemission values from three groups, mostly of simple oxides on GaN. A change of insulator within one group's values was 0.63 eV off, against 1.03 eV for predicting no change, but among the metal oxides alone it was hardly better than predicting no change. Barriers for electrons failed the same check (1.6 eV off, no better than no change), and oxynitrides, the interface's own dipole and the other properties are unchecked.", "properties": {"barrier for holes": {"bar": "missed, with an error in a change of 0.63 eV, where 0.5 was allowed and predicting no change gives 1.03", "least_change_taken_as_resolved": "0.65 eV"}}, "failed": {"barrier for electrons": "an error in a change of 1.63 eV, against a bar of 0.50 and 1.60 for predicting no change"}}, "known_limit": "Against 12 measured cases on GaN and SiC, ten of this method's conduction edges were within about 0.8 eV, as often high as low. MgO's was about 3 eV too low, and that of an oxide of Al and Ti 1.5 eV too high. So a change in the barrier for electrons between insulators was no better than predicting none.", "caveats": ["By our own rule, a cell is partly crystallised if its cations' strongest Bragg peak is over half a perfect crystal's. Glassy ones have 0.15 to 0.4 of it, and some lie between.", "The hybrid's gaps of these glasses can miss those of real films by about 2 eV either way. Silica's is 9.9 eV against a measured 8.9 (Afanas'ev and Stesmans, 2000), and MgO's barriers on GaN are 2.3 eV for holes and 0.1 for electrons, against a measured 1.2 and 2.8 (Supardan and colleagues, 2019)."], "percent_of_stacks_with_a_gap": 90.0, "channel_gap_ev": 3.137, "values": {"electron_barrier_ev": 0.037, "hole_barrier_ev": 2.361, "insulator_gap_ev": 5.535, "density_g_cm3": 5.003, "optical_permittivity": 3.707}, "standard_errors_of_sampling": {"electron_barrier_ev": 0.187, "hole_barrier_ev": 0.179, "insulator_gap_ev": 0.07, "density_g_cm3": 0.042, "optical_permittivity": 0.022}, "partly_crystallised_but_counted_with_the_rest": {"stacks": "0 of 10", "cells_of_the_glass": "0 of 6"}, "definitions": "The barrier for holes is the channel's valence edge less the insulator's, and that for electrons is the insulator's conduction edge less the channel's. By our own rule, the glass's valence edge passes over one filled level for every 20 anions, which in oxides usually puts it 0.2 to 0.7 eV under the highest, and with nitrogen can put it further. Its conduction edge passes over up to as many empty levels that are spread over fewer than ten atoms.", "run_times": ["r²SCAN and HSE06 on the channel's crystal in our DFT code (8 atoms): 8 s on 16 vCPUs (Intel Xeon).", "melt, quench and vibrations of the glass with PET-MAD, 6 runs (100 atoms): 1,269 to 1,953 s each on 4 vCPUs (AMD EPYC).", "r²SCAN relaxation of the glass in our DFT code, 6 runs (100 atoms): 99 to 642 s each on 16 vCPUs (AMD EPYC, Intel Xeon).", "levels of the glass in our DFT code, once with HSE06 and twice with dielectric-dependent PBE0, 6 runs (100 atoms): 203 to 307 s each on 16 vCPUs (AMD EPYC).", "melt and quench of the insulator on the channel with PET-MAD, 10 runs (280 atoms): 1,130 to 2,402 s each on 16 vCPUs (AMD EPYC).", "r²SCAN relaxation of the stack in our DFT code, 10 runs (376 atoms): 203 to 528 s each on 16 vCPUs (AMD EPYC, Intel Xeon)."]}